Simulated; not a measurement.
{"formula": "CsZnGaF6", "space_group": "Imma", "property": "electric field gradients and quadrupole couplings", "method": {"name": "r²SCAN", "program": "dft", "known_error": "In our tests on 74 crystals, 83 quadrupole couplings of various elements lay typically 10% from the measured ones, and within 25% four times in five, though small ones can be far off."}, "notes": ["The gradients are for atoms at rest. Vzz is the tensor's principal value of largest size. A coupling is the size of eQVzz/h, for the isotope's tabulated quadrupole moment Q (Stone, IAEA, INDC(NDS)-0833, 2021). A site's number counts its element's sites in the structure's order.", "The remaining notes are on the crystal's structure and ground state.", "The gap of a halide in r²SCAN is typically 25 to 35% too narrow, by our tests."], "values": {"sites": {"Cs": {"Vzz_1e21_V_per_m2": -0.67, "asymmetry": 0.08, "isotope": "133Cs", "quadrupole_coupling_size_MHz": 0.056, "highest_NQR_line_MHz": 0.012}, "Zn": {"Vzz_1e21_V_per_m2": -3.92, "asymmetry": 0.22, "isotope": "67Zn", "quadrupole_coupling_size_MHz": 11.6, "highest_NQR_line_MHz": 3.44}, "Ga": {"Vzz_1e21_V_per_m2": 4.75, "asymmetry": 0.08, "Vzz_axis": "towards a neighbouring F", "isotope": "69Ga", "quadrupole_coupling_size_MHz": 19.6, "highest_NQR_line_MHz": 9.83}, "F1": {"Vzz_1e21_V_per_m2": 8.31, "asymmetry": 0.44}, "F2": {"Vzz_1e21_V_per_m2": 11.7, "asymmetry": 0.27}, "F3": {"Vzz_1e21_V_per_m2": 10.2, "asymmetry": 0.33}}}, "structure": {"cell": {"a": 7.255, "b": 7.326, "c": 10.336}, "sites": [["Cs", "4e", 0, 0.25, 0.6224], ["Zn", "4c", 0.25, 0.25, 0.25], ["Ga", "4a", 0, 0, 0], ["F", "4e", 0, 0.25, 0.3248], ["F", "4e", 0, 0.25, 0.9423], ["F", "16j", 0.1848, 0.0461, 0.1221]], "relaxed_in": "r²SCAN", "starting_structure": "a calculated one from the Alexandria database"}, "ground_state": {"method": "r²SCAN", "program": "dft", "energy_above_hull_meV_per_atom": 0, "magnetic_order": "none"}, "notes_on_the_results": {"notes": ["Among the atoms of Ga, Vzz lies along 2 different directions.", "By Löwdin's projections, Ga's p orbital along the axis of Vzz holds 0.37 electrons, and the two across it 0.37 each on average. These counts move charge from anions to cations, so they compare only between sites with like neighbours, and to about 0.03 electron. In our tests an imbalance of under 0.2 electron followed the gradient poorly."]}, "run_times": {"this_property": ["r²SCAN single point with electric field gradients (18 atoms, 5×5×5 k-mesh): 26 s on 4 vCPUs (Intel Xeon).", "r²SCAN single point (18 atoms, 5×5×5 k-mesh): 41 s on 4 vCPUs (Intel Xeon).", "Together these used 4.5 vCPU-minutes."]}}